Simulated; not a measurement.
{"formula": "Sn2(SO4)3", "space_group": "P-1", "property": "point defect", "of": {"defect": "interstitial H"}, "method": {"name": "r²SCAN+rVV10 supercell at one k-point, searched from several starting structures in PBEsol, corrected for its size, and set against HSE06's band edges", "program": "VASP 6.6.1, with our DFT code for the band edges and the permittivity, and pydefect 0.10.1 for the correction", "known_error": "Hydrogen's levels were 0.07 eV from measured ones on average in eight semiconductors, though in wide gaps it came out deep where a shallow state is also seen; formation energies were 0.5 eV off for Schottky and Frenkel pairs, nearly all in halides, and a like calculation of neutral oxygen vacancies was 0.8 eV off."}, "notes": ["Charges from +1 to −3 were calculated, in a supercell of 102 atoms whose images lie 10.5 Å apart. There, at one mean-value k-point, away from Γ, VASP relaxed 19 defect structures with PBEsol, and then, with r²SCAN+rVV10, the best at each charge that the defect held. A relaxation stops, often at its first step in the second functional, once it is predicted to gain under 4 meV more in the first or 8 meV in the second, and that gain is counted. One that runs out of steps may have up to 50 meV left. The size correction (after Kumagai and Oba) uses a static permittivity of 7 to 23 by axis.", "A charge more negative than −1 would be unusual for this defect, and isn't counted. Its last electrons may be trapped on the host's atoms beside it. Whether a charge more negative than −1 is stable isn't known, since that turns on an energy that this method can't give.", "Only its likeliest places were calculated, so a lower one may have been missed. Only the nearest neighbours are listed, so longer bonds may be left out. HSE06 often makes so wide a gap too narrow, by a few tenths of an eV or, in the widest, by over 2 eV, so levels may lie further from one edge or both than is given, and one just inside the true gap may be missed. The edges' error also passes into the formation energies of charged states, and of those with a shallow or localised carrier.", "The remaining notes are on the crystal's structure and ground state.", "The gap in r²SCAN+rVV10 is typically 20 to 30% too narrow, by our tests."], "caution": "Some of these results are doubtful; see the notes after them.", "values": {"host_band_gap_eV": 4.62, "stable_charges": [1, -1], "further_charges_may_be_stable": true, "transition_levels": [{"charges": "+1/-1", "above_valence_band_eV": 2.67, "below_conduction_band_eV": 1.95}], "formation_energy_with_fermi_level_at_valence_band_top_eV": {"+1": -1.21, "0": 2.01, "-1": 4.12}, "formation_energy_with_fermi_level_in_mid_gap_eV": 1.1, "growth_for_these_energies": {"favours_the_defect": "most", "chemical_potentials_from_elements_at_0_K_eV": {"H": -0.89}, "in_equilibrium_with": ["the phases into which the crystal would decompose, in its place", "elemental S", "solid SnO₂ from the Materials Project", "solid Sn(SO₄)₂ from the Materials Project", "solid Sn(SO₄)₂·2H₂O"]}}, "structure": {"cell": {"a": 4.828, "b": 8.041, "c": 12.093, "alpha": 88.97, "beta": 86.57, "gamma": 73.51}, "sites": [["Sn", "1a", 0, 0, 0], ["Sn", "1b", 0, 0, 0.5], ["Sn", "2i", 0.2069, 0.4897, 0.2432], ["S", "2i", 0.1391, 0.8409, 0.7505], ["S", "2i", 0.3719, 0.289, 0.513], ["S", "2i", 0.3667, 0.2824, 0.9563], ["O", "2i", 0.0395, 0.6986, 0.7107], ["O", "2i", 0.0642, 0.0672, 0.157], ["O", "2i", 0.1186, 0.9751, 0.6612], ["O", "2i", 0.1901, 0.3638, 0.6081], ["O", "2i", 0.2048, 0.3621, 0.0552], ["O", "2i", 0.2842, 0.1395, 0.4661], ["O", "2i", 0.2966, 0.114, 0.9317], ["O", "2i", 0.3105, 0.7709, 0.0259], ["O", "2i", 0.3234, 0.7882, 0.4485], ["O", "2i", 0.3208, 0.3906, 0.8582], ["O", "2i", 0.3857, 0.4062, 0.4214], ["O", "2i", 0.4337, 0.7841, 0.7851]], "relaxed_in": "r²SCAN+rVV10", "starting_structure": "a calculated one from the Open Quantum Materials Database"}, "ground_state": {"method": "r²SCAN+rVV10", "program": "our DFT code", "energy_above_hull_meV_per_atom": 5, "magnetic_order": "none"}, "notes_on_the_results": {"notes": ["Aligned by the mean electrostatic potential, HSE06's valence-band top lies 0.52 eV below r²SCAN+rVV10's, and its conduction-band bottom 0.38 eV above r²SCAN+rVV10's, whose gap is 3.72 eV with the supercell's settings. These values leave out spin–orbit coupling, which hardly changes the ground state's gap. Unless it is said below, a deep level stays put while those edges move, so its depth changes by that edge's shift.", "The level (+1/−1) takes more than one electron at once (negative U), and there the charge 0 lies 0.55 eV higher.", "At a charge of +1, it has 1 O at 1.04 Å. At a charge of −1, it has 2 O at 1.19 Å, and 3 O atoms have moved 0.6 to 0.7 Å off their sites. At a charge of −3, it has 1 O at 1.03 Å, and 3 O atoms have moved 0.8 to 1.0 Å off their sites.", "These energies put the crystal 5 meV per atom above its competing phases of other formulas, which is within the functional's error, so it is taken as level with them, which narrows the chemical potentials' range or fixes them. From H₂ gas at 1000 K and 1 bar, whatever else that would form, H⁺ costs −1.39 eV with the Fermi level at the valence-band top.", "In r²SCAN+rVV10 the lowest state at a charge of −1 came from the proton's own structure, and lies 0.05 eV below the best from the other starting structures.", "These numbers aren't settled, and are only for information. With the Fermi level at the valence-band top, the formation energy came out at 7.55 eV at a charge of −2 and 9.59 eV at −3. Counted from the valence-band top, the runs put the level (−1/−3) at 2.73 eV.", "H₂ and O₂ are taken as no richer than at 1000 K and 1 bar, and all else is at 0 K. Steam and hydrogen's other gaseous compounds are counted only as solids at 0 K, so in a crystal that hydrogen reduces easily the true formation energy is higher. With the Fermi level less than 1.21 eV above the valence-band top, or less than 0.50 eV below the conduction-band bottom, its energy is below zero, so it would form until it had pushed the Fermi level back."]}, "run_times": {"this_property": ["Our DFT code, r²SCAN single point, 2 runs (34 atoms): 9 s (24 k-points) and 26 s (96 k-points) on 16 vCPUs (AMD EPYC).", "Our DFT code, r²SCAN single point with band energies, 4 runs (34 atoms): from 18 s (48 k-points, bands at 4 k-points) to 66 s (24 k-points, bands at 74 k-points) on 16 vCPUs (AMD EPYC), summing to 2.2 min.", "Our DFT code, HSE06 single point with band energies (34 atoms, 16 k-points, bands at 5 k-points): 4.7 min on 16 vCPUs (AMD EPYC).", "Our DFT code, r²SCAN DFPT Γ-point phonons, permittivity and Born charges with their ground state (34 atoms, 24 k-points, further k-points of its own for the field's response): 2.3 min on 16 vCPUs (AMD EPYC).", "pydefect, finite-size charge corrections, 22 runs: 2 to 4 s each on 4 vCPUs, summing to 74 s.", "Its runs, timed or not, include those on the perfect crystal, and any on an element, but not those behind its hull of competing phases."]}}